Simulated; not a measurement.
{"formula": "HfS2", "space_group": "P6_3/mmc", "property": "point defect", "of": {"defect": "Al on Hf's site"}, "method": {"name": "HSE06 supercell at one k-point, with the atoms held where r²SCAN+rVV10 left them after a search in PBEsol, and corrected for its size", "program": "VASP 6.6.1, with our DFT code for the band gap and the permittivities, and pydefect 0.10.1 for the correction", "known_error": "Only two deep acceptors' levels were checked, which were 0.06 and 0.13 eV deeper than measured; it binds localised holes less deeply than our study in r²SCAN, by up to 2 eV in the widest gaps."}, "notes": ["Charges from +1 to −1 were calculated, in a supercell of 54 atoms whose images lie 10.9 Å apart. There, at one mean-value k-point, away from Γ, VASP relaxed nine defect structures with PBEsol, and then, with r²SCAN+rVV10, the best at each charge that the defect held. A relaxation stops, often at its first step in the second functional, once it is predicted to gain under 4 meV more in the first or 8 meV in the second, and that gain is counted. One that runs out of steps may have up to 50 meV left. The size correction (after Kumagai and Oba) uses a static permittivity of 4 to 32 by axis.", "This Al has no valence electron left to give once the defect's charge is −1, so at +1 the further holes are on the host's atoms. Only the nearest neighbours are listed, so longer bonds may be left out.", "The remaining notes are on the crystal's structure and ground state.", "The gap in r²SCAN+rVV10 is typically 20 to 30% too narrow, by our tests."], "caution": "Some of these results are doubtful; see the notes after them.", "structure": {"cell": {"a": 3.63, "c": 12.9}, "sites": [["Hf", "2a", 0, 0, 0], ["S", "4f", "1/3", "2/3", 0.1114]], "relaxed_in": "r²SCAN+rVV10", "starting_structure": "a calculated one from the Alexandria database"}, "values": {"host_band_gap_eV": 1.88, "stable_charges": null, "transition_levels": [{"charges": "+1/-1", "above_valence_band_eV": null, "below_conduction_band_eV": null}]}, "ground_state": {"method": "r²SCAN+rVV10", "program": "our DFT code", "energy_above_hull_meV_per_atom": 26, "magnetic_order": "none"}, "notes_on_the_results": {"notes": ["VASP then ran HSE06 on four of the defect's structures and on the perfect cell, with the atoms held. Those are the states that were stable in r²SCAN or might become so, and the hybrid hasn't tested any other charge. The valence-band top is the perfect cell's highest level, moved by r²SCAN's step from its k-point to the true top, and the gap of 1.9 eV is HSE06's by our DFT code. These values leave out spin–orbit coupling, which narrows the ground state's gap by 0.03 eV.", "As the Fermi level rises through the gap, the defect's charge seems to go from +1 to −1. (+1/−1) isn't settled: at a charge of 0, the study in r²SCAN, with self-interaction taken out, traps its hole, and the hybrid binds it less than that study does, and by under 0.6 eV if at all, on a structure from that study. Whatever that state's energy, the charges +1 and −1 cross 0.39 eV above the valence-band top and 1.49 eV below the conduction-band bottom, so the acceptor level is at least that deep. The charge of +1 may not be stable at all, since the state at a charge of 0 may lie lower.", "Counting from the valence-band top, the study from r²SCAN+rVV10's energies, in the same gap, has (+1/0) unsettled at 0.09 eV; (0/−1) at 0.41 eV. That study's energy at a charge of 0 isn't plain r²SCAN's, whose self-interaction tends to spread a carrier. The trapped hole's energy is taken from its orbital, as calculated in the same structure without that carrier.", "At a charge of −1, it has 6 S at 2.46 Å, where Hf had 6 S at 2.54 Å. At a charge of +1, it has 6 S at 2.29 to 2.51 Å, where Hf had 6 S at 2.54 Å, and lies 0.4 Å off the site, and two S have formed a bond of 2.21 Å.", "With self-interaction taken out, the study in r²SCAN traps a hole 0.41 eV from the valence-band top, at a charge of 0. Methods can differ by half an eV or more on such a carrier, even on one structure.", "These further numbers aren't settled. A state at a charge of 0 isn't counted, since a carrier is bound less than in r²SCAN with its self-interaction taken out. If it is counted, then by HSE06's own states, at +1, 0 and −1, the metastable (0/−1) lies 0.25 eV above the valence-band top.", "The remaining notes are on the crystal's structure and ground state.", "The crystal lies 26 meV per atom above another structure of this formula, in space group P-3m1."]}, "run_times": {"this_property": ["Our DFT code, r²SCAN single point, 2 runs (6 atoms): 3 s (98 k-points) and 3 s (300 k-points) on 4 vCPUs (AMD EPYC).", "Our DFT code, r²SCAN single point with band energies, 3 runs (6 atoms): from 4 s (98 k-points, bands at 35 k-points) to 8 s (192 k-points, bands at 4 k-points) on 4 vCPUs (AMD EPYC), summing to 17 s.", "Our DFT code, HSE06 single point with band energies (6 atoms, 192 k-points, bands at 1 k-point): 39 s on 16 vCPUs (AMD EPYC).", "Our DFT code, r²SCAN DFPT Γ-point phonons, permittivity and Born charges with their ground state (6 atoms, 192 k-points, 576-point k-mesh for the density and further k-points of its own for the field's response): 39 s on 16 vCPUs (AMD EPYC).", "pydefect, finite-size charge corrections, 14 runs: 2 to 3 s each on 4 vCPUs, summing to 31 s.", "Its runs, timed or not, include those on the perfect crystal, and the semilocal search for the defect's structures."]}}